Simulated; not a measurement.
{"material": "amorphous Ge₂₁Sb₁₀Se₆₀Te₉", "nominal_atomic_percent": {"Ge": 21.0, "Sb": 10.0, "Se": 60.0, "Te": 9.0}, "how_its_cells_were_made": "A learned potential (a NEP) cooled 6 melts of about 100 atoms (starting temperature 1200 K) at 0.7 K/ps, under 0.3 GPa, and another, PET-MAD, annealed them. VASP, in r²SCAN+rVV10 without spin, then relaxed each glass's atoms and volume at 0 K. The melts were cooled under a load, which was chosen to bring six trial glasses near their measured densities. So fast a quench leaves more disorder than a real glass has, and the composition may really crystallise or unmix.", "cell": "Number 3 of 6. One cell's values scatter about the glass's.", "atoms_in_the_cell": {"Ge": 21, "Sb": 10, "Se": 60, "Te": 9}, "structure": {"method": "A learned potential's quench, last relaxed in r²SCAN+rVV10 by our DFT code.", "cubic_cell_side_angstrom": 14.663, "positions_angstrom": {"Ge": [[13.69, 3.09, 3.19], [8.45, 0.79, 13.37], [6.81, 1.97, 6.0], [11.75, 11.86, 14.45], [3.2, 10.71, 4.68], [4.44, 3.88, 5.31], [10.43, 8.53, 13.7], [4.84, 10.95, 13.03], [6.79, 3.77, 13.98], [3.53, 5.63, 9.03], [3.14, 13.85, 11.15], [10.05, 9.1, 4.51], [7.85, 6.27, 0.77], [12.97, 8.48, 6.08], [13.29, 0.97, 5.32], [7.23, 8.15, 3.81], [8.0, 12.67, 14.46], [14.08, 3.36, 14.22], [2.89, 12.65, 7.72], [0.18, 6.38, 14.37], [0.22, 12.44, 5.31]], "Sb": [[2.08, 2.1, 9.25], [4.84, 2.23, 2.27], [10.43, 9.09, 10.23], [5.46, 8.16, 10.81], [9.88, 2.77, 8.24], [7.18, 5.68, 8.2], [13.16, 5.99, 11.22], [14.6, 5.46, 5.7], [11.43, 11.98, 6.62], [11.04, 3.03, 12.25]], "Se": [[0.61, 2.1, 4.7], [5.5, 4.84, 10.07], [12.84, 9.94, 10.54], [2.92, 0.47, 2.17], [5.02, 14.65, 9.95], [11.8, 12.91, 12.32], [0.63, 7.92, 5.51], [3.76, 8.93, 13.65], [8.21, 3.93, 1.21], [7.32, 2.14, 8.3], [8.52, 13.33, 12.23], [6.89, 6.04, 13.27], [4.65, 2.9, 14.43], [12.25, 5.9, 6.62], [5.57, 10.8, 10.79], [12.99, 0.55, 7.63], [11.69, 2.37, 4.31], [4.46, 1.6, 6.05], [3.46, 5.61, 6.63], [1.71, 4.53, 10.1], [1.81, 14.05, 6.14], [8.97, 9.84, 12.43], [3.21, 7.91, 9.48], [0.14, 7.6, 12.33], [4.95, 12.31, 4.34], [6.06, 7.2, 1.99], [8.33, 10.18, 3.27], [5.18, 13.24, 8.08], [3.31, 4.14, 3.26], [3.42, 12.86, 13.32], [10.82, 12.21, 9.15], [7.61, 2.58, 12.07], [8.26, 0.57, 4.75], [10.62, 1.33, 10.3], [2.14, 1.26, 11.74], [6.51, 10.85, 0.11], [13.91, 11.1, 7.03], [13.83, 5.41, 3.14], [2.83, 10.41, 7.01], [13.78, 1.75, 1.23], [10.74, 6.93, 11.91], [7.22, 8.2, 8.88], [1.53, 4.41, 14.28], [9.95, 9.84, 6.77], [1.73, 12.53, 9.78], [12.23, 9.19, 3.75], [9.39, 5.05, 9.44], [12.39, 9.57, 14.45], [5.62, 8.39, 5.52], [12.68, 5.27, 14.56], [9.06, 6.92, 4.68], [13.18, 13.58, 4.1], [10.56, 1.39, 14.2], [6.8, 4.07, 4.89], [1.21, 11.23, 3.52], [13.56, 2.27, 12.22], [3.79, 8.51, 4.04], [9.88, 7.45, 1.06], [7.02, 0.08, 0.47], [9.95, 12.5, 1.19]], "Te": [[13.03, 7.8, 8.97], [4.41, 13.07, 1.98], [14.07, 2.68, 8.52], [1.6, 9.98, 0.04], [14.37, 12.62, 12.58], [8.9, 13.86, 8.49], [0.97, 7.9, 1.68], [14.03, 12.78, 0.68], [8.13, 12.98, 5.96]]}}, "density": {"method": "The volume that VASP's r²SCAN+rVV10 gave after the learned potential's quench.", "known_error": "It was about 4% under the measured density in 32 chalcogenide glasses and films.", "g_per_cm3": 4.55}, "thermal_conductivity": {"method": "Calculated by the harmonic theory of Allen and Feldman, in r²SCAN+rVV10 without spin, by our plane-wave PAW DFT code. That relaxed the cell's atoms again at its volume, to 0.003 eV/Å, and found its force constants by perturbation theory, at 300 eV and Γ. They were interpolated to 4×4×4 wavevectors, with the long-ranged forces of the Born charges. A mode's diffusivity sums its couplings to the others by the heat flux, and we gave that sum's delta function a Gaussian's standard deviation of 0.36 meV, which is four spacings of the lower half of the modes. The modes have Bose–Einstein statistics, and the structure is frozen at every temperature. Anharmonicity, the long free paths of sound waves, any electrons' heat and a film's interfaces are left out.", "known_error": "It usually reads low, and it failed its check on changes. For about 35 chalcogenide glasses and films at room temperature, it gave a median of about 0.75 of the measured value, and 0.6 to 1.15 for eight in ten. Most bulk selenides read about 0.7, as did Ge₂Sb₂Te₅, the best-measured film, while one laboratory's films and two Te-rich glasses mostly read high. It followed the changes among bulk Ge–Ga–Se glasses, but among like tellurides it did worse than assuming none. Other temperatures are unchecked, and many such glasses soften or crystallise below 600 K.", "at_300_k_w_per_m_k": 0.133, "along_x_y_and_z_at_300_k_w_per_m_k": [0.118, 0.153, 0.127], "by_temperature_w_per_m_k": {"100 K": 0.121, "150 K": 0.127, "200 K": 0.13, "250 K": 0.132, "300 K": 0.133, "400 K": 0.134, "500 K": 0.134, "600 K": 0.134}}, "dielectric_response": {"method": "Perturbation theory in r²SCAN+rVV10 by our DFT code, on one shifted k-point, with the ions' part from the harmonic modes at Γ. One soft mode can dominate that part in a cell.", "known_error": "These weren't checked against measurements, and defect levels in a quenched cell's gap can inflate them. In 99 chalcogenide cells the electronic constant was a median 6% above that of a method in VASP, and the static one 9%.", "electronic_dielectric_constant": 7.65, "static_dielectric_constant": 11.4, "mean_born_charges_e": {"Ge": 2.46, "Sb": 2.45, "Se": -1.33, "Te": 0.42}}, "run_times": ["r²SCAN+rVV10 relaxation, perturbation theory with a field and Allen–Feldman sums in our DFT code (100 atoms): 999 s on 16 vCPUs (AMD EPYC)."]}